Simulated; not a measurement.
{"formula": "Rh2S3", "space_group": "Pbcn", "property": "relaxed structure and ground state", "method": {"name": "rev-vdW-DF2", "program": "VASP 6.6.1", "in_general": "The crystal is relaxed with density functional theory in VASP, a plane-wave PAW code, using rev-vdW-DF2, a nonlocal van der Waals functional, with spin. DFT starts from a learned potential's guess (PET-MAD or PET-OMat) where that lies near the starting structure, and from the starting structure too where the guess goes far. A few collinear magnetic orders are tried wherever a moment survives, and the relaxation keeps the starting symmetry unless such an order lowers it. All this is at 0 K, for perfectly ordered crystals, without zero-point energy, spin–orbit coupling or a Hubbard U. VASP gives the energies, forces and stresses, and our own optimiser moves the atoms and the cell, with the stress corrected for the finite cutoff."}, "values": {"volume_Å3_per_atom": 15.75, "density_g_per_cm3": 6.37, "formation_energy_eV_per_atom": -0.567, "band_gap_eV": 0.22, "least_direct_gap_eV": 0.22, "magnetic_order": "none"}, "structure": {"cell": {"a": 8.504, "b": 6.015, "c": 6.159}, "sites": [["Rh", "8d", 0.1073, 0.2486, 0.0325], ["S", "4c", 0, 0.5471, 0.25], ["S", "8d", 0.1516, 0.1094, 0.3933]], "relaxed_in": "rev-vdW-DF2", "starting_structure": "a measured one from the Crystallography Open Database", "before_relaxation": {"space_group": "Pbcn", "cell": {"a": 8.462, "b": 5.985, "c": 6.138}, "sites": [["Rh", "8d", 0.1065, 0.2483, 0.0338], ["S", "4c", 0, 0.5475, 0.25], ["S", "8d", 0.1518, 0.1094, 0.393]]}}, "measured": ["Measured at an unlisted temperature: a = 8.462 Å, b = 5.985 Å and c = 6.138 Å (Parthé et al., Acta Crystallographica, 1967; COD 9007492). The relaxed volume is 1.4% larger. In the measured cell, the relaxed fractional coordinates put every atom within 0.02 Å of its measured place."], "notes_on_the_results": {"notes": ["Relaxed Rh₂S₃: space group Pbcn, 20 atoms in the primitive cell, 15.75 Å³ per atom, 6.37 g/cm³", "Neighbours: Rh has 6 S at 2.32 to 2.42 Å [RhS₆ octahedron, angles 79 to 109°]. S1 has 4 Rh (2 at 2.32 and 2 at 2.42 Å). S2 has 4 Rh (1 at 2.35, 1 at 2.38 and 2 at 2.40 Å). The shortest Rh–Rh distance is 3.24 Å.", "Formation energy: −0.567 eV per atom, from fcc Rh (space group Fm-3m) and orthorhombic S₈ (space group Fddd).", "Magnetism: no moments survive from a start with parallel spins.", "Band gap (rev-vdW-DF2): 0.22 eV, direct, at Γ. The conduction bands are as low at a point near k = (0, 0.14, 0), to within 0.01 eV. Here k is in the reciprocal axes of the conventional cell."]}, "run_times": {"this_calculation": ["VASP, rev-vdW-DF2 single point, 3 runs (20 atoms): from 1.7 min (3×3×3 k-mesh, spin-polarised, light settings) to 2.4 min (72 k-points) on 32 vCPUs, summing to 5.9 min.", "The learned potential PET-OMat, finite-difference Hessian to precondition DFT's relaxation (20 atoms): 10 s on 4 vCPUs (Intel Xeon).", "VASP, rev-vdW-DF2 relaxation (20 atoms, 36 k-points, 5 steps): 6.4 min on 32 vCPUs (AMD EPYC).", "VASP, rev-vdW-DF2 single point with band energies (20 atoms, 72 k-points, bands at 113 k-points): 5.8 min on 32 vCPUs (AMD EPYC).", "Together these used 9.6 vCPU-hours."]}}